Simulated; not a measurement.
{"title": "Br* + H* → HBr(g), at two neighbouring rebonded atoms at a step's foot (Si–Br and Ge–H) on otherwise H-covered Si(001)-2×1 with rebonded SB steps", "sort": "recombinative desorption", "process": "epitaxy on Si from the vapour, or its doping, pretreatment or contamination", "equation": "Br* + H* → HBr(g)", "surface": "H-covered Si(001)-2×1 with rebonded SB steps: a strip of the top layer, three dimers long, that repeats every eight surface spacings. The steps cross its dimer rows, and the lower terrace's first atoms are bonded to their edges. Each dangling bond bears H, except at the reacting site. The site is two neighbouring rebonded atoms at a step's foot (Si and Ge), of which the first bears Br and the second H. In the equation, * marks a group on the surface.", "series": [{"series": "recombinative desorption, as the face changes (reaction: Br* + H* → HBr(g); crystal: Si; cover of the other sites: H; site's atoms: Si and Ge)", "what_changes": "the face", "here": "(001)-2×1 with rebonded SB steps, at two neighbouring rebonded atoms at a step's foot (Si–Br and Ge–H)"}, {"series": "recombinative desorption, as the reaction changes (crystal: Si; face: (001)-2×1 with rebonded SB steps; cover of the other sites: H; site: two neighbouring rebonded atoms at a step's foot; site's atoms: Si and Ge)", "what_changes": "the reaction", "here": "Br* + H* → HBr(g), at two neighbouring rebonded atoms at a step's foot (Si–Br and Ge–H)"}, {"series": "recombinative desorption, as the site's atoms change (reaction: Br* + H* → HBr(g); crystal: Si; face: (001)-2×1 with rebonded SB steps; cover of the other sites: H; site: two neighbouring rebonded atoms at a step's foot)", "what_changes": "the site's atoms", "here": "at two neighbouring rebonded atoms at a step's foot (Si–Br and Ge–H)"}, {"series": "recombinative desorption, as the cover of the other sites changes (reaction: Br* + H* → HBr(g); crystal: Si; face: (001)-2×1 with rebonded SB steps; at two neighbouring rebonded atoms at a step's foot (Si–Br and Ge–H))", "what_changes": "the cover of the other sites", "here": "H"}, {"series": "recombinative desorption, as the site changes (reaction: Br* + H* → HBr(g); crystal: Si; face: (001)-2×1 with rebonded SB steps; cover of the other sites: H; site's atoms: Si and Ge)", "what_changes": "the site", "here": "at two neighbouring rebonded atoms at a step's foot (Si–Br and Ge–H)"}], "method": {"slab": "The slab has 7 atomic layers, and was built at the bulk's r²SCAN+rVV10 lattice constants. Its lowest two layers are held, as is the underside's ending of H. The top's reconstruction and cover were chosen, and weren't tested against others. For this record DFT relaxed all but the 128 held atoms of the slab's 296 (GeSi₂₀₃H₉₁Br), in a periodic cell of 15.37 by 30.75 Å at 90° (4.73 nm²) that is 22.5 Å high.", "dft": "Plane-wave PAW DFT in our DFT code, with a cutoff of 510 eV (around which the plane waves fade out), the single k-point (0.25, 0.25), Gaussian smearing of 0.02 eV and a dipole correction. Each gas is one molecule in a box, at the same cutoff. Structures were converged on r²SCAN+rVV10's own forces, to 0.03 eV/Å unless a doubt says otherwise, by our optimiser, in which a learned potential only chooses the next point. Each energy is then a single point with a search for lower electronic states, magnetic ones included. The values in HSE06-D3(BJ), rev-vdW-DF2 and RPBE are such single points on r²SCAN+rVV10's structures, and not those methods' own minima or saddles. RPBE has no dispersion term, so can put a state that dispersion binds, as it does a large adsorbed molecule, far too high.", "search": "Paths were searched with the potential PET-MAD (PET-MAD-S 1.6, learned from r²SCAN without spin), with D3(BJ) added. From 1 choice of reacting atoms it relaxed 95 poses with the bonds half made, tried to climb from 2 of them to saddles, and drove the bonds from 10 other starts, and found 11 paths, repeats included. 2 of the lowest paths were then tried in DFT. The record gives one that runs downhill from the gas if there is one, and otherwise the lowest, preferring those without side reactions. A lower path, or another reaction altogether, may exist.", "zero_point_terms": "They are harmonic, from the vibrations of 9 atoms at and around the reacting bonds, with all the others held. Each is for r²SCAN+rVV10's own states, and needn't suit a method whose value is between others."}, "known_errors": ["This sort of step missed our check against measurements. Against 6 measured barriers to the desorption of H₂ from Si, Ge and diamond, and of HCl and HBr from Ge, with zero-point terms added and the lowest of our mechanisms for each, r²SCAN+rVV10 was off by 0.33 eV on average (15% of their mean size), and too high in 4. On the same structures the error was 0.34 eV (15%) in HSE06-D3(BJ), 0.43 eV (19%) in rev-vdW-DF2, 0.49 eV (21%) in RPBE. Of 8 differences over 0.3 eV between those cases, r²SCAN+rVV10 had the right sign in 8, and was off by 0.63 eV (39%) on average. Most of the references rest on desorption peaks with an assumed prefactor, and are uncertain by about 15%. The largest misses, on diamond, are each for one mechanism. ", "In 94 random steps of this kind, a second search with two to four times the tries found a path more than 0.1 eV lower, or one with no barrier, in 6, where barriers averaged 1.0 eV. Six slower ones hadn't ended, and neither search can find a mechanism that wasn't among its routes.", "On our structures, mostly of non-metals, VASP's single points repeated 133 of r²SCAN+rVV10's barriers to 0.008 eV on average (1% of their mean size), and 159 reaction energies to 0.012 eV (1%). A finer k-mesh moved such values by under 0.01 eV on average (under 1%), and by 0.17 eV at most.", "Energies are electronic ones, extrapolated to no smearing, with no zero-point, thermal or entropy terms and no spin–orbit coupling. They hold for this slab and coverage, and the slab's size wasn't varied for this case."], "doubts": ["Some of these results are doubtful; see the notes after them."], "reacting_bonds": {"site_and_mechanism": "the two groups join and leave", "bonds_to_form": ["Br296–H295"], "bonds_to_break": ["Ge24–H295"], "bonds_free_to_break_or_stay": ["Si23–Br296"]}, "outcome": "No saddle was found. The atoms were dragged into the product's bonding, and fell out of it when they were let go. So as far as it was followed, the step needs only the rise to the products apart. The rest of the way to the gas wasn't calculated.", "values": [{"quantity": "rise with no saddle", "definition": "The energy of the products apart less that of the surface before the step. r²SCAN+rVV10 found no saddle on the way. The other methods didn't test for one.", "eV": {"r²SCAN+rVV10": 2.92, "HSE06-D3(BJ)": 2.98, "rev-vdW-DF2": 2.79, "RPBE": 2.44}, "agreement": "The slab's 3 methods with dispersion span 0.19 eV, or 7% of r²SCAN+rVV10's value.", "zero_point_term_to_add_eV": {"r²SCAN+rVV10": -0.07}}, {"quantity": "reaction energy", "definition": "The energy of the products apart less that of the surface before the step. It's negative where the step releases energy. The surface after is the lowest of 3 relaxed forms.", "eV": {"r²SCAN+rVV10": 2.92, "HSE06-D3(BJ)": 2.98, "rev-vdW-DF2": 2.79, "RPBE": 2.44}, "agreement": "The slab's 3 methods with dispersion agree on the sign, and span 0.19 eV, or 7% of r²SCAN+rVV10's value. RPBE, without dispersion, has the same sign as r²SCAN+rVV10.", "zero_point_term_to_add_eV": {"r²SCAN+rVV10": -0.07}}], "states": {"about": "All of these are r²SCAN+rVV10's, unless a key names another method. An atom's number is its place in the cell, and a bonded neighbour is any atom within about 1.3 times the sum of the covalent radii, which at a saddle can be a mere contact. Energies count from the surface before the step, with any arriving gas far away. Stiff vibrations are the harmonic ones above 1300 cm⁻¹, of the atoms around the reacting bonds alone. Bader's charges are left out where their basins were doubtful, and on a slab with covalent bonds between like atoms, where their signs can mislead. Löwdin's are on another scale, and are too positive by the electrons that their orbitals miss, as their mean shows. Atoms' moments are Hirshfeld's. A slab's gap and edges are those of the whole thin slab at its k-points, surface states and underside included, so they aren't the material's own. Those points omit Γ, so they can overstate even the slab's gap, and serve only to compare states. Where a molecule has no bound empty level, its LUMO is a state of its box. The dipole is the whole cell's, and is positive where its positive end is on top.", "in_order": [{"state": "the surface before the step", "is": "a minimum", "energy_eV": 0.0, "lengths_Å": {"Br296–H295": 3.82, "Ge24–H295": 1.54, "Si23–Br296": 2.26}, "stiff_vibrations_per_cm": [2066], "bonded_neighbours_Å": {"Si23": "Br296 2.26, Si55 2.38, Si54 2.39, Si27 2.51", "Ge24": "H295 1.54, Si55 2.43, Si56 2.44, Si28 2.55", "H295": "Ge24 1.54", "Br296": "Si23 2.26"}, "loewdin_charges_e": {"Si23": 0.3, "Ge24": 0.05, "H295": -0.01, "Br296": -0.2, "mean of all atoms": 0.04}, "gap_eV": {"r²SCAN+rVV10": 1.42, "HSE06-D3(BJ)": 1.85}, "band_edges_from_the_vacuum_eV": {"r²SCAN+rVV10": {"highest_filled": -5.33, "lowest_empty": -3.92}, "HSE06-D3(BJ)": {"highest_filled": -5.57, "lowest_empty": -3.72}}, "dipole_e_Å": 0.34}, {"state": "the path's start", "is": "a minimum", "energy_eV": 0.0, "lengths_Å": {"Br296–H295": 3.82, "Ge24–H295": 1.54, "Si23–Br296": 2.26}}, {"state": "the path's end", "is": "no minimum, but the point to which the atoms were dragged", "energy_eV": 2.81, "lengths_Å": {"Br296–H295": 1.42, "Ge24–H295": 3.71, "Si23–Br296": 4.07}}, {"state": "the surface after the step", "is": "a minimum", "bonded_neighbours_Å": {"Si23": "Si55 2.37, Si54 2.38, Si27 2.51", "Ge24": "Si55 2.44, Si56 2.44, Si28 2.58"}, "loewdin_charges_e": {"Si23": 0.04, "Ge24": -0.03, "mean of all atoms": 0.04}, "moments_muB": {"cell": 0.0, "Si23": -0.58, "Ge24": 0.53}, "gap_eV": {"r²SCAN+rVV10": 1.03, "HSE06-D3(BJ)": 1.36}, "band_edges_from_the_vacuum_eV": {"r²SCAN+rVV10": {"highest_filled": -5.09, "lowest_empty": -4.06}, "HSE06-D3(BJ)": {"highest_filled": -5.25, "lowest_empty": -3.89}}, "dipole_e_Å": 0.46}, {"state": "the leaving gas", "is": "a molecule of HBr", "lengths_Å": {"Br296–H295": 1.42}, "stiff_vibrations_per_cm": [2638], "bonded_neighbours_Å": {"H295": "Br296 1.42", "Br296": "H295 1.42"}, "loewdin_charges_e": {"H295": 0.22, "Br296": -0.14, "mean of all atoms": 0.04}, "homo_lumo_gap_eV": {"r²SCAN+rVV10": 6.8, "HSE06-D3(BJ)": 7.31}}]}, "structures": {"about": "Positions in Å of the reacting groups and the atoms that hold them, with the vacuum along +z. The slab is periodic in its plane, so two bonded atoms may be printed a cell apart. The minima and saddles are r²SCAN+rVV10's.", "the path's start": "Si23 7.70 10.64 13.71; Ge24 11.51 10.62 13.78; Si27 7.75 13.15 13.57; Si28 11.47 13.16 13.58; Si54 5.75 9.87 12.55; Si55 9.60 9.84 12.51; Si56 13.48 9.87 12.55; H295 11.49 10.11 15.23; Br296 7.72 9.86 15.82", "the surface after the step": "Si23 7.69 10.65 13.68; Ge24 11.52 10.62 13.79; Si27 7.75 13.16 13.56; Si28 11.47 13.19 13.58; Si54 5.75 9.87 12.55; Si55 9.59 9.81 12.54; Si56 13.48 9.86 12.55"}, "notes_on_the_results": {"doubts": ["Another proposed path, which might be lower, came to nothing in DFT. The path has a hump, at which no saddle was found."]}, "run_times": ["relaxations with the learned potential PET-MAD and D3(BJ) (296 atoms): 45 s on 8 vCPUs (Intel Xeon).", "search for the step's paths with the learned potential PET-MAD and D3(BJ) (296 atoms): 1,178 s on 16 vCPUs (AMD EPYC).", "r²SCAN+rVV10 relaxation in our DFT code, with the learned potential PET-MAD choosing the steps, 5 runs (294 to 296 atoms): 171 to 1,124 s each on 16 vCPUs (AMD EPYC).", "a run of our DFT code that needed more memory, 9 runs (294 to 296 atoms): 205 to 12,963 s each on 16 vCPUs (AMD EPYC, Intel Xeon, Intel Xeon 6975P-C).", "r²SCAN+rVV10 single point in our DFT code, with a search for lower electronic states, 7 runs (294 to 296 atoms): 264 to 1,011 s each on 32 vCPUs (AMD EPYC, Intel Xeon).", "r²SCAN+rVV10 search for saddles and their ends in our DFT code, with the learned potential PET-MAD choosing the steps (296 atoms): 22,120 s on 32 vCPUs (Intel Xeon).", "r²SCAN+rVV10 single point in our DFT code, with a search for lower electronic states (296 atoms): 516 s on 16 vCPUs (AMD EPYC).", "r²SCAN+rVV10 relaxation of a molecule in our DFT code, with the learned potential PET-MAD choosing the steps (2 atoms): 41 s on 8 vCPUs (Intel Xeon).", "r²SCAN+rVV10 single point of a molecule in our DFT code, with a search for lower electronic states (2 atoms): 31 s on 8 vCPUs (AMD EPYC 9755).", "rev-vdW-DF2 single point of a molecule in our DFT code, with a search for lower electronic states (2 atoms): 45 s on 8 vCPUs (Intel Xeon).", "RPBE single point of a molecule in our DFT code, with a search for lower electronic states (2 atoms): 6 s on 8 vCPUs (AMD EPYC 9755).", "HSE06-D3(BJ) single point of a molecule in our DFT code, with a search for lower electronic states (2 atoms): 14 s on 8 vCPUs (AMD EPYC 9755).", "rev-vdW-DF2 single point in our DFT code, with a search for lower electronic states (296 atoms): 213 s on 32 vCPUs (AMD EPYC 9755).", "RPBE single point in our DFT code, with a search for lower electronic states, 2 runs (294 to 296 atoms): 352 to 790 s each on 16 vCPUs (AMD EPYC 9755).", "HSE06-D3(BJ) single point in our DFT code, with a search for lower electronic states, 2 runs (294 to 296 atoms): 50 to 58 s each on one H100.", "rev-vdW-DF2 single point in our DFT code, with a search for lower electronic states (294 atoms): 884 s on 16 vCPUs (AMD EPYC 9755).", "r²SCAN+rVV10 force constants by finite differences in our DFT code, 2 runs (294 to 296 atoms): 3,806 to 9,721 s each on 16 vCPUs (AMD EPYC 9755, Intel Xeon).", "r²SCAN+rVV10 force constants by finite differences in our DFT code (2 atoms): 37 s on 8 vCPUs (AMD EPYC 9755)."]}